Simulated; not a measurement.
{"formula": "La2Ir3Al5", "space_group": "Ibam", "property": "orbital make-up of the electronic states", "method": {"name": "r²SCAN, with Löwdin's projections of the states", "program": "our DFT code", "known_error": "In our tests on 61 crystals, our DFT code and VASP agreed within 0.05 eV on a centre and 1 point on a share nine times in ten, but another choice of orbitals often changes a share by 10 to 60% of itself, and typically moves a centre by 0.1 eV, or by 0.3 for an early metal's d and 0.7 for a metal's p."}, "notes": ["Our DFT code projects the states on free atoms' orbitals, made orthogonal by Löwdin's method, and our own script averages over energy, so counts and shares are approximate.", "A shell's centre is the mean energy of the middle 80% of its filled states, over all its element's atoms, and its marks are the means around their 10% and 90% points. Its count includes its share of the bonds, so a formally empty shell has one too.", "Energies are from the Fermi level, and states are counted down to −12 eV, or −17 for La 5d and Al 3p. A shell may have gaps between its marks, so its centre is a mean and needn't be a level. Weight in a distant band can pull a mark far out, and the centre too.", "Densities of states are of both spins, and are converged to about 5%, except beside narrow peaks and in dips. Those at the Fermi level are averaged over about 0.1 eV, so beside a steep edge they take in its tail.", "The rest of the states lies in shells that aren't named, such as most elements' outer s, or in no orbital, as between the atoms. Most metals' empty p shells aren't projected on, so their neighbours' counts and shares take in part of that weight.", "The d shell of La is wide enough to take in part of the neighbours' states, so its weight in the filled states and at the Fermi level can be too high.", "The f shell of La is empty in the free atom, so its count is mixed in from other states, and its weight in the filled states and at the Fermi level depends much on the projection.", "These states are calculated without spin–orbit coupling, which would split Ir 5d."], "structure": {"cell": {"a": 10.325, "b": 12.699, "c": 5.83}, "sites": [["La", "8j", 0.2257, 0.3603, 0], ["Ir", "4a", 0, 0, 0.25], ["Ir", "8j", 0.1021, 0.644, 0], ["Al", "4b", 0.5, 0, 0.25], ["Al", "8g", 0, 0.211, 0.25], ["Al", "8j", 0.163, 0.0891, 0]], "relaxed_in": "r²SCAN", "starting_structure": "a calculated one from the Alexandria database"}, "values": {"filled_shells": {"La 5d": {"electrons_per_atom": 2.2, "centre_eV": -2.49, "lower_mark_eV": -6.0, "upper_mark_eV": -0.4}, "La 4f": {"electrons_per_atom": 0.2, "centre_eV": -1.81, "lower_mark_eV": -4.2, "upper_mark_eV": -0.3}, "Ir 5d": {"electrons_per_atom": 8.1, "centre_eV": -2.67, "lower_mark_eV": -4.4, "upper_mark_eV": -1.2}, "Al 3p": {"electrons_per_atom": 2.1, "centre_eV": -3.11, "lower_mark_eV": -8.0, "upper_mark_eV": -0.5}}, "states_at_the_fermi_level_per_eV_per_atom": 0.5, "mean_states_per_eV_per_atom_in_ranges_from_the_fermi_level": {"−1.5 to 0 eV": 0.6, "−0.3 to 0 eV": 0.52, "0 to 0.3 eV": 0.46, "0 to 1.5 eV": 0.4}, "shares_at_the_fermi_level_percent": {"Al 3p": 38, "La 5d": 26, "Ir 5d": 21, "La 4f": 3, "the rest": 12}, "states_at_the_fermi_level_per_eV_per_atom_of_its_element": {"La 5d": 0.65, "La 4f": 0.073, "Ir 5d": 0.35, "Al 3p": 0.37}}, "ground_state": {"method": "r²SCAN", "program": "our DFT code", "energy_above_hull_meV_per_atom": 32, "magnetic_order": "none"}, "notes_on_the_results": {"notes": ["Within 1.5 eV of the Fermi level the density of states, per eV and atom and averaged over about 0.1 eV, is highest (0.79) at −0.60 eV. Within 1.5 eV of the Fermi level it is lowest (0.26) at +0.45 eV."]}, "run_times": {"this_property": ["Our DFT code, r²SCAN single point with density of states (20 atoms, 7×7×7 k-mesh, 13×13×13 k-mesh for the density of states): 1.7 min on 16 vCPUs (AMD EPYC)."]}}